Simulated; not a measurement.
{"step": "acac* → CH3C(O)CC(CH3)O* + H*", "abbreviations": {"acac": "acetylacetonate, C5H7O2"}, "face": "RuAl(100)", "about": "Part of a network of reactions for the thermal atomic layer deposition of RuAl on itself. The slab was cut from the crystal at rev-vdW-DF2's lattice (a = 2.993 Å), and is 8.8 Å thick, with its lowest 57% of atoms held and Al outermost. In rev-vdW-DF2 it had the lowest surface energy of 8 endings of 5 low-index faces that aren't polar, each in its smallest cell, at chemical potentials midway between those of the film's equilibria with its two neighbouring solids. In rev-vdW-DF2's tests of this slab with Cl, CO and an adatom, a finer k-mesh than the energies' moved an energy of adsorption by up to 0.02 eV (0.9%), a wider cell (where the site was the same) by 0.02 eV (0.9%), and more held layers by 0.02 eV (1.2%), where the percentages are of those energies' mean size.", "method": "Plane-wave PAW DFT in our DFT code. rev-vdW-DF2 made the structures and vibrations, from starts that learned potentials proposed, and r²SCAN+rVV10, optB88-vdW and RPBE are single points on those structures. optB88-vdW is close kin to rev-vdW-DF2, so their agreement shows little, and RPBE has no dispersion, so it binds large fragments too weakly. A star marks what is adsorbed. Each fragment is alone in its cell on a clean face, where a film that grows is crowded and rough. Energies are electronic, with no zero-point energy unless they say so. The slab is Al48Ru36, with its lowest 48 atoms held, in a cell of 1.07 nm² by 27.5 Å, with a dipole correction. Its k-mesh is 2×2 shifted for structures and 3×3 for energies, which are extrapolated from a Gaussian smearing of 0.2 eV. Each energy had a search for lower electronic states. rev-vdW-DF2's also tested for a magnet, and the other methods have spin only where it found one. Wavenumbers are with the slab held still, so by the reduced mass the stretch of a bond to one of its atoms is too low, by up to about half where that atom is much the lighter. Reactants and products are each at their lowest found, and apart, from runs that aren't among those timed here. Atoms count as bonded within 1.22 times the sum of their covalent radii plus 0.1 Å, and hollows of different stacking aren't told apart.", "search": "The learned potential PET-MAD began 18 scans and 40 guesses with the bonds half made, and refined the lowest, which it also tried at 24 other places. Another learned potential climbed from 32 copies of the lowest tops. DFT tried 2 of the lowest paths, and a lower one may exist. Moves between sites and conformers are taken to be faster than the step. One calculator jumped between all these structures, which is the likely cause of any warning on its trajectory's energy.", "known_errors": ["Against 15 barriers of small molecules on Ru, Rh, Ir and NiAl, derived from measurements (three are those of functionals that match molecular beams, one of them RPBE), the mean absolute error was 0.41 eV (46% of the mean size) in rev-vdW-DF2, 0.50 (55%) in r²SCAN+rVV10, 0.35 (39%) in optB88-vdW and 0.16 (18%) in RPBE. On average rev-vdW-DF2 put the 7 from the gas 0.56 eV (77%) too low, the 5 splittings on the surface 0.29 eV (31%) too low and the 3 recombinations 0.28 eV (22%) too high. In rev-vdW-DF2, 29 differences between them of over 0.2 eV (0.87 on average) were 58% off, and 86% had the right sign. So rev-vdW-DF2 missed our pass mark (0.2 eV and 25%, with differences under 50% off and 85% right in sign). RPBE met it. Trends between faces are barely tested. No measured case had a halogen, a precursor or a large ligand, or was on Mo or a silicide.", "A random 162 steps were searched again on PET-MAD alone, about three times as hard and from another seed. In rev-vdW-DF2 its top was over 0.1 eV lower (about 14% of a typical barrier) in 24, and that much higher in 11. Only 10 of the lower ones were converged saddles that lead to the products, and those were at most 0.5 eV lower.", "As a test of the program alone, VASP made r²SCAN+rVV10 single points on the same structures for 1099 steps of smaller fragments without spin. Its barriers differed from our DFT code's by a mean 0.004 eV (0.6% of their mean size), and by at most 0.03."], "outcome": "The top is a saddle that was converged on DFT's forces, with a negative curvature along its mode. DFT relaxations from its two sides gave the structures before and after it. Those could stop at 0.05 eV/Å, so either may be a shelf and no true minimum.", "top_above_the_reactants_eV": {"rev-vdW-DF2": 0.95, "r²SCAN+rVV10": 0.82, "optB88-vdW": 1.06, "RPBE": 0.83, "range": "0.24 eV, 26% of their mean size (0.24 eV without RPBE)"}, "reaction_energy_eV": {"rev-vdW-DF2": -0.01, "r²SCAN+rVV10": 0.02, "optB88-vdW": -0.07, "RPBE": -0.3, "range": "0.32 eV, of values near zero (0.09 eV without RPBE)", "signs": "too near zero to tell"}, "rates": {"about": "By transition-state theory, at kT/h over the highest in free energy of the top and the two sides, with no tunnelling, diffusion or count of equivalent paths. Where two fragments meet, a constant is per site, and is to be multiplied by both coverages. The adsorbate's atoms vibrate harmonically on a rigid slab, with imaginary modes and those under 50 cm⁻¹ raised to that, which understates the entropy of what is loosely bound.", "°C": [200, 300, 400], "forward": {"rev-vdW-DF2_zero_point_change_to_the_top_eV": -0.16, "rev-vdW-DF2_prefactor_over_the_top_at_300_°C_per_s": "1.1e+14", "log10_rate_constant_per_s": {"rev-vdW-DF2": [5.5, 7.1, 8.2], "r²SCAN+rVV10": [6.9, 8.2, 9.2], "optB88-vdW": [4.3, 6.1, 7.4], "RPBE": [6.8, 8.2, 9.1], "range": [2.6, 2.1, 1.8], "range_without_RPBE": [2.6, 2.1, 1.8]}}, "backward": {"rev-vdW-DF2_zero_point_change_to_the_top_eV": -0.06, "rev-vdW-DF2_prefactor_over_the_top_at_300_°C_per_s": "1.6e+13", "log10_rate_constant_per_s": {"rev-vdW-DF2": [3.6, 5.3, 6.5], "r²SCAN+rVV10": [5.2, 6.7, 7.7], "optB88-vdW": [1.7, 3.8, 5.2], "RPBE": [1.8, 3.8, 5.2], "range": [3.5, 2.9, 2.5], "range_without_RPBE": [3.5, 2.9, 2.5]}}}, "in_rev-vdW-DF2": {"apart": {"acac*": "O to 1 Al (×2); C to 1 Al (×2)", "CH3C(O)CC(CH3)O*": "O to 1 Al (×2); C to 1 Al", "H*": "H to 1 Al"}, "along_the_path": {"before": {"eV_against_the_top_on_the_structures_mesh": -0.5, "parting_C7–H8_Å": 1.09, "bonded": "O to 1 Al (×2)"}, "top": {"eV_against_the_top_on_the_structures_mesh": 0.0, "parting_C7–H8_Å": 1.41, "bonded": "O to 1 Al (×2); C to 1 Al; H to 1 Al and 1 Ru"}, "after": {"eV_against_the_top_on_the_structures_mesh": -0.57, "parting_C7–H8_Å": 2.31, "bonded": "O to 1 Al (×2); C to 1 Al; H to 1 Ru"}}, "at_the_top": {"bonds_to_the_slab_Å": {"O6–Al(s)": [1.83], "C7–Al(s)": [2.26], "H8–Ru(s)": [2.0], "H8–Al(s)": [2.0], "O14–Al(s)": [1.89]}, "own_bonds_Å": {"C1–C5": 1.5, "C5–O6": 1.31, "C5–C7": 1.39, "C7–C9": 1.41, "C9–C10": 1.5, "C9–O14": 1.3}, "bader_charge_e": -1.7, "bader_charges_e": {"C1": 0.03, "C5": 0.68, "O6": -1.34, "C7": -0.49, "C9": 0.7, "C10": 0.01, "O14": -1.31}, "work_function_eV": {"clean": 3.36, "with_it": 3.13}, "d_band_centre_of_the_bonded_atoms_when_clean_eV": -1.24, "largest_move_of_a_slab_atom_Å": 0.18, "wavenumbers_cm-1": "1017i 55 77 89 97 106 127 159 190 215 268 288 417 497 513 564 581 615 771 942 969 982 989 1004 1022 1125 1269 1304 1332 1344 1349 1408 1414 1418 1436 1547 2917 2938 2977 2981 3044 3046", "structure_Å": "C1 0.00 0.00 4.12; H2 0.39 0.89 4.64; H3 0.36 -0.90 4.63; H4 -1.10 0.05 4.19; C5 0.43 0.04 2.68; O6 -0.07 1.04 1.98; C7 1.16 -0.96 2.06; H8 0.49 -1.14 0.84; C9 1.59 -2.21 2.54; C10 2.66 -2.41 3.57; H11 3.03 -1.45 3.97; H12 2.27 -3.02 4.40; H13 3.50 -2.97 3.13; O14 1.15 -3.29 1.97; Al(s) -0.22 1.04 0.16; Al(s) 2.31 -0.68 0.13; Ru(s) 0.19 -1.12 -1.14; Al(s) 0.63 -3.29 0.15"}}, "run_times": ["a search for a fragment's poses with the learned potential PET-MAD (98 atoms): 300 s on 16 vCPUs (AMD EPYC).", "a search for a step's saddles with the learned potential PET-MAD (98 atoms): 1,309 s on 16 vCPUs (AMD EPYC).", "rev-vdW-DF2 search for a saddle and its ends in our DFT code, with the learned potential PET-MAD choosing the steps, 2 runs (98 atoms): 692 to 705 s each on 16 vCPUs (AMD EPYC, Intel Xeon).", "rev-vdW-DF2 relaxation of a slab in our DFT code (84 atoms): 28 s on 16 vCPUs (AMD EPYC).", "rev-vdW-DF2 single point on a slab in our DFT code, with a search for lower electronic states, 3 runs (84 to 98 atoms): 16 to 307 s each on 16 vCPUs (AMD EPYC).", "r²SCAN+rVV10 single point on a slab in our DFT code, with a search for lower electronic states, 2 runs (84 to 98 atoms): 105 to 159 s each on 16 vCPUs (AMD EPYC).", "optB88-vdW single point on a slab in our DFT code, with a search for lower electronic states, 2 runs (84 to 98 atoms): 30 to 49 s each on 16 vCPUs (AMD EPYC).", "RPBE single point on a slab in our DFT code, with a search for lower electronic states, 2 runs (84 to 98 atoms): 25 to 70 s each on 16 vCPUs (AMD EPYC, Intel Xeon).", "searches for saddles and their ends with a learned potential, and not DFT (98 atoms): 36 s on one shared H100.", "rev-vdW-DF2 force constants of an adsorbate by finite differences in our DFT code, 3 runs (98 atoms): 396 to 512 s each on 16 vCPUs (AMD EPYC)."]}